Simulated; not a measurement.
{"formula": "SrZn2GaSi", "space_group": "I4mm", "property": "electric field gradients and quadrupole couplings", "method": {"name": "r²SCAN", "program": "dft", "known_error": "In our tests on 74 crystals, 83 quadrupole couplings of various elements lay typically 10% from the measured ones, and within 25% four times in five, though small ones can be far off."}, "notes": ["The gradients are for atoms at rest. Vzz is the tensor's principal value of largest size. A coupling is the size of eQVzz/h, for the isotope's tabulated quadrupole moment Q (Stone, IAEA, INDC(NDS)-0833, 2021)."], "caution": "Some of these results are doubtful; see the notes after them.", "structure": {"cell": {"a": 4.261, "c": 10.706}, "sites": [["Sr", "2a", 0, 0, 0], ["Zn", "4b", 0, 0.5, 0.2476], ["Ga", "2a", 0, 0, 0.3833], ["Si", "2a", 0, 0, 0.6157]], "relaxed_in": "r²SCAN", "starting_structure": "a calculated one from the Open Quantum Materials Database"}, "values": {"sites": {"Sr": {"Vzz_1e21_V_per_m2": 2.31, "asymmetry": 0.0, "isotope": "87Sr", "quadrupole_coupling_size_MHz": 17.0, "highest_NQR_line_MHz": 2.83}, "Zn": {"Vzz_1e21_V_per_m2": -3.61, "asymmetry": 0.26, "isotope": "67Zn", "quadrupole_coupling_size_MHz": 10.6, "highest_NQR_line_MHz": 3.15}, "Ga": {"Vzz_1e21_V_per_m2": -0.71, "asymmetry": 0.0, "Vzz_axis": "along c (towards a neighbouring Si)", "isotope": "69Ga", "quadrupole_coupling_size_MHz": 2.95, "highest_NQR_line_MHz": 1.48}, "Si": {"Vzz_1e21_V_per_m2": 0.87, "asymmetry": 0.0}}}, "ground_state": {"method": "r²SCAN", "program": "dft", "energy_above_hull_meV_per_atom": 0, "magnetic_order": "none"}, "notes_on_the_results": {"notes": ["By Löwdin's projections, Ga's p orbital along the axis of Vzz holds 0.90 electrons, and the two across it 1.00 each on average. These counts move charge from anions to cations, so they compare only between sites with like neighbours, and to about 0.03 electron. In our tests an imbalance of under 0.2 electron followed the gradient poorly.", "At Sr, Zn and Si, a coarser mesh of k-points may change the gradient by up to a quarter, or by 0.04 × 10²¹ V/m² where it is small."]}, "run_times": {"this_property": ["r²SCAN single point with electric field gradients, 2 runs (5 atoms): 21 s (1,944 k-points) and 41 s (4,000 k-points) on 4 vCPUs (AMD EPYC).", "r²SCAN single point (5 atoms, 864 k-points): 14 s on 4 vCPUs (AMD EPYC).", "Together these used 5.1 vCPU-minutes."]}}